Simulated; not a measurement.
{"what": "The passage of one Pb atom through monolayer 1T-TiS₂ with no defect.", "series": ["Metals through monolayer 1T-TiS₂ with no defect (the metal changes)", "Pb through openings in monolayer 1T-TiS₂ (the opening changes)", "Pb through sheets with no defect (the sheet changes)"], "method": "Plane-wave PAW DFT in our DFT code, with a smooth cutoff about 360 eV, Gaussian smearing of 0.05 eV, a dipole correction and a search for lower electronic states at each minimum and top. Structures, and every value that names no other method, are from r²SCAN+rVV10 on a shifted 2×2 k-mesh, at its own lattice constant. The values of HSE06+rVV10, rev-vdW-DF2, RPBE are single points at those structures, and not their own minima or saddles. HSE06's rVV10 has our DFT code's own fitted damping. RPBE has no dispersion. Each value under energies includes the change that r²SCAN+rVV10 gave on a shifted 4×4 k-mesh. The periodic cell is neutral, with one guest, and the sheet free-standing, with no substrate, metal film or field. Energies are static, with no zero-point or thermal terms, and with collinear spin and no spin–orbit coupling.", "search": "The learned potential PET-MAD-S 1.6 proposed the structures: it dropped the atom on up to ten spots of each face (or of one, where they're alike) and put it at 16 random places in the sheet, all within 2.3 Å of the cell's middle, and relaxed 3 ways through, of which 2 had their minima relaxed in DFT. The minima and tops given here were then relaxed in r²SCAN+rVV10, with every atom free and the cell fixed, the tops by a climbing elastic band. The atom was also dropped on any of the usual sites that those lacked in r²SCAN+rVV10 itself. The path is the lowest over all those hops, which may be joined through copies by symmetry. Hops that looked far lower than the highest weren't climbed. No path was tried on which the atom stays behind in place of one of the sheet's, so a lower route may exist.", "lab_check": "The barriers are unchecked, as we found no measured one for a metal's passage through a known opening. Against related measurements, mostly on supported sheets or bulk crystals, r²SCAN+rVV10 missed two of our marks. Taking a top under the free atom's energy plus 0.3 eV as passable, it gave 4 of 5 reported outcomes (3 of them inferred with DFT's help), but not the only one that was blocked, Au at bilayer silica. For K on graphene it gave a binding 46% (0.46 eV) stronger, and a height just over 7% lower, than those on graphite, against marks of 25% and 7%. It met our marks on 6 bond lengths in graphene's holes (1.2% off on average; 4 are EXAFS fits of N-doped carbon powders) and on adatoms' sites and magnetism (5 of 6 right, but not Co's site).", "known_errors": "The search can miss a lower path or minimum. A second one, with other random starts and twice the effort, moved 5 of 58 random cases' barriers by over 0.1 eV: one down by 0.4 eV (53%), and four up by 8 to 14%. Another learned potential led DFT to a barrier over 0.1 eV lower in 2 of 27 (by 4 to 5%), and to such a deeper minimum in 1 of 28 (by 7% of its binding). Cells about twice as large moved 10 barriers by 0.05 eV on average (1.5% of their mean, but 45% of the smallest), and their binding energies by up to 7%, though the cases that depend most on the k-mesh weren't among them. In 4 cases VASP, on the same structures, differed by up to 0.02 eV in the barrier (at most 8%) and up to 0.13 eV in the binding energy (29% of that one).", "definitions": "A minimum counts if the guest has pulled none of the sheet's atoms from its place, or else only where no other was found. A landing is the lowest such one that an atom dropped from that side relaxed into, which can lie within the sheet, or at which the proposed paths stopped at over 1.9 Å from the middle on that side, if the way from there has the same top. A barrier is the path's top over that landing, so it leaves out the energy to get away again afterwards. The binding energy is the free atom's and the empty sheet's, less that of the deepest minimum that counts, which needn't lie on the path. A height is over the sheet's middle plane, as that lies about the atom. The solid metal is fcc Pb.", "empty_sheet": {"cell": "Ti16S32", "unstrained_lattice_constant_A": 3.411, "faces_are_alike": true, "widest_straight_channel_radius_to_the_nuclei_A": 1.14, "cell_moment_muB": {"r²SCAN+rVV10": 0.0, "HSE06+rVV10": 0.0, "rev-vdW-DF2": 0.0, "RPBE": 0.0}, "work_function_of_the_upper_face_eV": 5.98}, "free_atom_moment_muB": {"r²SCAN+rVV10": 2.0, "HSE06+rVV10": 2.0, "rev-vdW-DF2": 2.0, "RPBE": 2.0}, "energies": {"barrier_from_above_eV": {"r²SCAN+rVV10": 5.05, "HSE06+rVV10": 4.85, "rev-vdW-DF2": 4.74, "RPBE": 4.61}, "binding_energy_eV": {"r²SCAN+rVV10": 3.29, "HSE06+rVV10": 3.01, "rev-vdW-DF2": 3.4, "RPBE": 2.76}, "top_over_the_free_atom_eV": {"r²SCAN+rVV10": 1.76, "HSE06+rVV10": 1.84, "rev-vdW-DF2": 1.34, "RPBE": 1.85}, "deepest_minimum_over_the_solid_metal_eV": {"r²SCAN+rVV10": -0.19}, "top_over_the_solid_metal_eV": {"r²SCAN+rVV10": 4.87}}, "agreement": {"barrier_from_above": "The 4 functionals span 0.44 eV (9% of r²SCAN+rVV10's value), and agree on the sign.", "binding_energy": "The 4 functionals span 0.64 eV (19% of r²SCAN+rVV10's value), and agree on the sign.", "top_over_the_free_atom": "The 4 functionals span 0.51 eV (29% of r²SCAN+rVV10's value), and agree on the sign."}, "rates": {"about": "log₁₀ of the passages a second of an atom at the upper landing, by Arrhenius's law with an assumed, and not calculated, attempt frequency of 10¹³ per second. It leaves out getting away on the far side, and the atom's leaving by easier ways.", "at_100_C": {"r²SCAN+rVV10": -55.2, "HSE06+rVV10": -52.5, "rev-vdW-DF2": -51.0, "RPBE": -49.3, "spread_in_decades": 5.9}, "at_400_C": {"r²SCAN+rVV10": -24.8, "HSE06+rVV10": -23.3, "rev-vdW-DF2": -22.5, "RPBE": -21.5, "spread_in_decades": 3.3}}, "landing_from_above": {"height_A": 3.28, "nearest_neighbours_A": {"S": [2.67, 2.67, 2.67], "Ti": [3.38]}, "guest_hirshfeld_moment_muB": 0.01, "guest_bader_charge_e": 1.09, "largest_move_of_a_sheet_atom_A": 0.21, "cell_moment_muB": {"r²SCAN+rVV10": 0.98, "HSE06+rVV10": 1.0, "rev-vdW-DF2": 0.0, "RPBE": 0.75}, "about_the_moments": "On the finer k-mesh r²SCAN+rVV10 gives the cell 0.0 μB, so these moments, and the splitting of any levels, come partly from the coarser one.", "work_function_of_the_upper_face_eV": 4.79}, "top_of_the_path": {"height_A": -1.17, "nearest_neighbours_A": {"S": [2.57, 2.68], "Ti": [2.68, 2.72, 3.23]}, "guest_hirshfeld_moment_muB": 0.02, "guest_bader_charge_e": 0.75, "sheet_bonds_opened": ["S–Ti from 2.45 to 5.09 Å", "S–Ti from 2.45 to 4.39 Å", "S–Ti from 2.39 to 3.56 Å", "S–Ti from 2.39 to 3.92 Å"], "largest_move_of_a_sheet_atom_A": 1.54, "cell_moment_muB": {"r²SCAN+rVV10": 0.0, "HSE06+rVV10": 0.0, "rev-vdW-DF2": 0.0, "RPBE": 0.0}, "work_function_of_the_upper_face_eV": 5.66, "energy_of_bending_the_sheet_alone_eV": 4.63}, "path": {"about": "From above to below, in r²SCAN+rVV10, without the finer mesh. Energies count from the landing from above, and the images' include the smearing's entropy.", "steps": [{"minimum_eV": 0.0, "height_A": 3.28, "nearest_neighbours_A": {"S": [2.67, 2.67, 2.67], "Ti": [3.38]}}, {"hop": "climbed", "top_eV": 5.03, "images_height_A": [3.28, 3.33, 2.77, 1.39, 0.25, -1.17, -2.15, -3.29, -3.28], "images_eV": [0.0, 1.0, 2.97, 4.87, 4.97, 5.04, 4.18, 1.06, 0.0], "images_cell_moment_muB": [1.0, 1.6, 2.0, 0.0, 0.0, 0.0, 0.0, 1.8, 1.0]}, {"minimum_eV": 0.0, "height_A": -3.28, "nearest_neighbours_A": {"S": [2.67, 2.67, 2.67], "Ti": [3.38]}}]}, "structures": {"about": "Cartesian positions in Å, from r²SCAN+rVV10, of the guest and of 24 of the sheet's atoms about its way.", "cell": [[13.645, 0.0, 0.0], [-6.822, 11.817, 0.0], [0.0, 0.0, 17.0]], "empty": ["Ti -0.84 1.50 0.00", "S 0.86 0.50 1.41", "S -0.86 -0.50 -1.41", "Ti -2.57 4.41 0.00", "S -0.86 3.44 1.41", "S -2.55 2.47 -1.41", "Ti 0.84 -1.50 0.00", "S 2.55 -2.47 1.41", "S 0.86 -3.44 -1.41", "Ti 2.54 1.45 0.00", "S 4.26 0.49 1.41", "S 2.56 -0.49 -1.41", "Ti 0.87 4.46 0.00", "S 2.56 3.45 1.41", "S 0.85 2.45 -1.41", "Ti 4.28 -1.45 0.00", "S -4.27 -2.47 1.41", "Ti -4.28 1.45 0.00", "S -2.56 0.49 1.41", "S -4.26 -0.49 -1.41", "Ti -0.87 -4.46 0.00", "Ti -2.54 -1.45 0.00", "S -0.85 -2.45 1.41", "S -2.56 -3.45 -1.41"], "landing_from_above": ["Pb 0.85 -1.48 3.17", "Ti -0.93 1.53 -0.03", "S 0.85 0.50 1.38", "S -0.88 -0.48 -1.44", "Ti -2.55 4.44 0.03", "S -0.85 3.44 1.42", "S -2.59 2.47 -1.41", "Ti 0.85 -1.48 -0.21", "S 2.57 -2.47 1.38", "S 0.86 -3.48 -1.45", "Ti 2.63 1.52 -0.03", "S 4.26 0.49 1.42", "S 2.59 -0.48 -1.45", "Ti 0.85 4.44 -0.01", "S 2.56 3.44 1.42", "S 0.86 2.45 -1.38", "Ti 4.34 -1.43 -0.03", "S -4.26 -2.46 1.41", "Ti -4.29 1.49 0.06", "S -2.56 0.49 1.42", "S -4.29 -0.47 -1.41", "Ti -0.85 -4.52 -0.03", "Ti -2.64 -1.43 -0.03", "S -0.86 -2.47 1.38", "S -2.54 -3.44 -1.38"], "top_of_the_path": ["Pb -0.29 0.25 -0.80", "Ti -0.87 1.95 1.19", "S 0.91 0.75 2.03", "S -1.00 -1.31 -2.71", "Ti -2.54 4.57 0.36", "S -0.91 4.03 2.12", "S -2.35 2.47 -0.82", "Ti 0.96 -2.12 -1.29", "S 2.24 -2.38 0.76", "S 0.95 -4.21 -2.06", "Ti 2.57 1.86 0.79", "S 4.25 0.30 1.43", "S 2.54 -0.51 -1.86", "Ti 0.81 4.70 0.50", "S 2.68 3.78 1.94", "S 0.90 2.65 -0.70", "Ti 4.13 -1.46 -0.36", "S -3.97 -2.34 0.97", "Ti -4.14 1.52 0.42", "S -2.60 0.64 1.91", "S -4.24 -0.26 -1.48", "Ti -0.80 -4.64 -0.40", "Ti -2.63 -1.96 -1.03", "S -0.82 -2.34 0.44", "S -2.73 -3.98 -1.93"]}, "run_times": ["relaxation with r²SCAN+rVV10 in our DFT code (3 atoms): 6 s on 8 vCPUs (AMD EPYC).", "starting structures, relaxed by the learned potential PET-MAD-S 1.6 (48 atoms): 31 s on 4 vCPUs (AMD EPYC).", "r²SCAN+rVV10 relaxations in our DFT code, with searches for lower electronic states, 7 runs (48 to 49 atoms): 81 to 384 s each on 16 vCPUs (AMD EPYC, Intel Xeon).", "a search for resting places and paths, by the learned potential PET-MAD-S 1.6 (49 atoms): 540 s on 8 vCPUs (AMD EPYC).", "r²SCAN+rVV10 climbing elastic band in our DFT code, with a search for lower electronic states at its top, 2 runs (49 atoms): 1,196 to 2,006 s each on 16 vCPUs (AMD EPYC, Intel Xeon).", "single points in our DFT code, with searches for lower electronic states, by r²SCAN+rVV10, rev-vdW-DF2, RPBE, 4 runs (1 to 49 atoms): 155 to 1,182 s each on 16 vCPUs (AMD EPYC, Intel Xeon).", "HSE06+rVV10 single point in our DFT code, started from r²SCAN+rVV10's, with searches for lower electronic states, 3 runs (1 to 49 atoms): 32 to 97 s each on one H100.", "single points in our DFT code, with searches for lower electronic states, by r²SCAN+rVV10 (48 atoms): 200 s on 16 vCPUs (Intel Xeon).", "HSE06+rVV10 single point in our DFT code, started from r²SCAN+rVV10's, with searches for lower electronic states (48 atoms): 27 s on one H200.", "r²SCAN+rVV10 relaxation of the solid metal in our DFT code (1 atoms): 24 s on 8 vCPUs (Intel Xeon)."]}